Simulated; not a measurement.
{"formula": "Y2Pd2In", "space_group": "P4/mbm", "property": "surface energy and work function", "of": {"face": "(1 1 0)", "terminations": ["half a plane of Y, with 2 In at 0.82 Å beneath it as cut", "half a plane of Y, with Pd at 0.52 Å beneath it as cut"]}, "method": {"name": "r²SCAN on a slab", "program": "dft", "known_error": "In our r²SCAN tests, work functions were 0.2 eV too low on average and up to 0.7 (37 faces of 16 crystals), and five elements' mean surface energies within 21% of measurement; compounds' are untested."}, "notes": ["The surface stress is rough: in our test on one face of a metal, it went from 0.8 to 1.9 N/m with the mesh and the thickness.", "The cut leaves half of one plane on each side, and a face that ends in a whole plane can have very different values.", "The slab's two sides differ, so its energy and stress are their means, and any pair of numbers is in the order of the terminations.", "The slab is bare and stoichiometric. A learned potential (PET-OMat) chose its cut and starting positions, from which r²SCAN relaxed it, with its middle held. A reconstruction may have been missed, and no other thickness was tried."], "caution": "The crystal's structure or ground state is in some doubt; see the notes after the results.", "structure": {"cell": {"a": 7.709, "c": 3.701}, "sites": [["Y", "4g", 0.1746, 0.6746, 0], ["Pd", "4h", 0.3726, 0.8726, 0.5], ["In", "2b", 0, 0, 0.5]], "relaxed_in": "r²SCAN", "starting_structure": "a calculated one from the Materials Project", "slab": {"atoms": 60, "thickness_A": 16.4, "surface_cell": {"a": 3.7, "b": 21.8, "gamma": 90.0}}}, "values": {"mean_surface_energy_J_per_m2": 1.34, "work_function_eV": [3.81, 3.51], "mean_tensile_surface_stress_averaged_over_directions_N_per_m": 1.0, "outer_atoms_move_out_from_slab_middle_A": [{"Y": -0.17}, {"Y": -0.27}]}, "ground_state": {"method": "r²SCAN", "program": "dft", "energy_above_hull_meV_per_atom": 0, "magnetic_order": "none"}, "notes_on_the_results": {"notes": ["The cut breaks 14.9 Y–In (3.40 Å), 12.4 Y–Pd (2.84 to 3.00 Å) and 9.9 Pd–In (3.04 Å) bonds per nm², for the two new faces together.", "Another cut of this face gives 1.31 J/m², as the mean of its two sides.", "Another cut of this face gives 1.37 J/m².", "The remaining notes are on the crystal's structure and ground state.", "Learned potentials relaxed some other structures of this formula and put them higher, and DFT didn't calculate them, so one may still be lower."]}, "run_times": {"this_property": ["The learned potential PET-OMat, first guess at the structure, which DFT may not use (10 atoms): 8 s on 4 vCPUs (AMD EPYC).", "The learned potential PET-OMat, screening and relaxations of candidate slabs, 3 runs (at most 112 atoms): from 36 s (1 face) to 4.3 min (10 faces) on 16 vCPUs (AMD EPYC), summing to 5.8 min.", "r²SCAN relaxation in a fixed cell, 6 runs (cell with vacuum): from 45 s (20 atoms, 50 k-points, 4 steps) to 3.6 min (60 atoms, 20 k-points, 5 steps) on 16 vCPUs, summing to 9.2 min.", "r²SCAN single point, 11 runs: from 16 s (10 atoms, 1,080 k-points) to 3.9 min (60 atoms, 45 k-points, cell with vacuum) on 16 vCPUs (AMD EPYC), summing to 11 min.", "Together these used 7.1 vCPU-hours.", "These runs were for 6 cuts of its faces together."]}}